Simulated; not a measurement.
{"formula": "SrFe2AmO6", "space_group": "Pmn2_1", "property": "relaxed structure and formation energy", "method": {"name": "r²SCAN+U (U = 2.5 eV on Fe)", "program": "dft", "known_error": "On oxides and halides with a U in our tests, it missed measured formation enthalpies by 0.03 eV per atom and volumes by 1% on average."}, "notes": ["DFT took every step of the relaxation. No distortion of lower symmetry was looked for, except any that an order of spins or orbitals brings, so the crystal may be unstable against one.", "The values with spin–orbit coupling rest on a further run, with no atom moved and the spins started along c. All the others leave it out. With Pa to Cm we haven't tested the coupling's effect on the formation energy against measurement, and it can differ much between functionals and between programs.", "The hull is built from a list of measured and predicted phases of these elements, in the same method. Most of those were relaxed by a learned potential and then loosely by DFT, which in a few left the potential's cell as it was.", "The energies of the metals with a U, and of O₂, F₂ and Cl₂, each have a shift that is fitted to measured formation enthalpies.", "The density takes Am's mass number as 243.", "A label such as O1 counts that element's sites, in the structure's order.", "Our list of phases has no other structure of this formula, so none was compared.", "Nearly all the compounds of Am from which the hull is built are copies of like elements' compounds, so a missing competing phase is likelier than usual.", "A partly filled 5f shell has several states in r²SCAN, and a calculation can end in one that is up to 0.1 eV per atom above the lowest, with another gap and another ranking of the magnetic orders. In our tests against measurement, r²SCAN bound trivalent americium too weakly, by about 0.8 eV for each Am atom, and tetravalent by 0.4. So it can make americium divalent where it really isn't.", "The moments on americium are the spins alone, without the orbital moment. In trivalent americium, the usual kind, the orbital moment cancels the spin, so americium may really have no moment.", "Americium has no stable isotope, so this crystal is radioactive.", "r²SCAN+U can choose the wrong magnetic order, or give one to a crystal that really has none."], "structure": {"cell": {"a": 7.745, "b": 5.577, "c": 5.476}, "sites": [["Sr", "2a", 0, 0.2284, 0], ["Fe", "4b", 0.2503, 0.7562, 0.0037], ["Am", "2a", 0, 0.7079, 0.4933], ["O", "2a", 0, 0.277, 0.4772], ["O", "2a", 0, 0.7846, 0.0884], ["O", "4b", 0.2021, 0.9258, 0.6832], ["O", "4b", 0.2473, 0.4466, 0.8102]], "relaxed_in": "r²SCAN+U (U = 2.5 eV on Fe)", "before_relaxation": {"source": "a guess, made by putting other elements into another crystal's structure, with its cell estimated from like compounds, by learned potentials and a fit to DFT's volumes", "left_out_as_compressed": true, "compared_with": "the relaxed cell, which is over 3% larger"}}, "values": {"formation_energy_eV_per_atom": -2.426, "energy_above_hull_meV_per_atom": 43, "band_gap_eV": 0.59, "gap_is_direct": false, "least_direct_gap_eV": 0.64, "density_g_per_cm3": 7.56, "volume_Å3_per_atom": 11.83, "magnetic_order": "ferrimagnetic", "kind_of_order_is_decided_in_this_method": true, "net_moment_μB_per_formula_unit": 5.0, "formation_energy_with_spin_orbit_eV_per_atom": -2.462, "band_gap_with_spin_orbit_eV": 0.59, "dimensions_of_bonding": 3, "is_polar": true, "nearest_neighbours_Å": {"Fe–O": 1.95, "Am–O": 2.24, "Sr–O": 2.5}, "neighbours": {"Sr": "12 O at 2.50 to 3.16 Å", "Fe": "6 O at 1.95 to 2.06 Å [FeO₆ octahedron, angles 82 to 100°]", "Am": "8 O (6 at 2.24 to 2.40 and 2 at 2.97 Å) [1 more O at 3.18 Å]", "O1 and O3": "2 Fe at 1.95 to 2.06 Å, 1 Am at 2.24 to 2.40 Å and 2 Sr at 2.63 to 2.88 Å", "O2": "2 Fe at 2.00 Å (152° apart), 1 Am at 2.26 Å and 2 Sr at 2.52 and 3.14 Å", "O4": "2 Fe at 2.02 and 2.03 Å (155° apart), 2 Am at 2.36 and 2.97 Å and 1 Sr at 2.50 Å"}, "shortest_distances_of_other_pairs_Å": {"Fe–Am": 3.23, "Sr–Fe": 3.27, "Sr–Am": 3.8, "Fe–Fe": 3.86}, "lowest_mixture_of_other_formulas": [{"formula": "Sr2Fe2O5", "space_group": "Ima2", "share_of_atoms": 0.45, "formation_energy_eV_per_atom": -2.415}, {"formula": "AmO2", "space_group": "Fm-3m", "share_of_atoms": 0.3, "formation_energy_eV_per_atom": -3.191}, {"formula": "Fe2O3", "space_group": "R-3c", "share_of_atoms": 0.25, "formation_energy_eV_per_atom": -1.703, "structure_is_from": "the Materials Project"}], "energy_above_that_mixture_meV_per_atom": 43}, "notes_on_the_results": {"notes": ["Through its 12 O, Sr shares faces with 8 Fe and 4 Am, an edge with 1 Am, and corners with 12 Sr and 1 Am. Through its 6 O, Fe shares faces with 4 Sr and 1 Am, edges with 2 Am, and corners with 6 Fe (Fe–O–Fe 141 to 166°) and 1 Am. Through its 8 O, Am shares faces with 4 Sr and 2 Fe, edges with 1 Sr and 4 Fe, and corners with 1 Sr, 2 Fe and 4 Am.", "The formation energy is relative to fcc Sr (ferromagnetic in r²SCAN, unlike the real metal; the moments lower that metal by about 8 meV per Sr atom), Fe's fitted energy, distorted double hcp Am (antiferromagnetic in r²SCAN, unlike the real metal) and O₂'s fitted energy.", "Occupations of the d shells' natural orbitals, out of 1 for each spin, with U = 2.5 eV on Fe: Fe, majority 1.00 × 3, 0.99, 0.98 and minority 0.28, 0.27, 0.11, 0.10, 0.09.", "The band gap is indirect, from a point near k = (0.48, 0.5, 0.05) to a point near k = (0.22, 0, 0). Both edges of the gap belong to the majority spin. The least direct gap within one spin lies at the zone-boundary point k = (0.5, 0, 0.5). r²SCAN puts the filled 5f levels of americium too high and the empty ones too low, so the real gap may be much wider than r²SCAN's, as it was by 1.5 to 2 eV in our tests of three dioxides. Here k is in the reciprocal axes of the conventional cell.", "Spin–orbit coupling changes the gap by at most a third, and on average narrows the direct gaps by under a third of the least one, so the bands are taken not to be inverted by it."]}, "run_times": {"relaxation_and_ground_state": ["r²SCAN+U single point, 6 runs (20 atoms, spin-polarised): from 34 s (36 k-points) to 61 s (96 k-points, light settings) on 4 vCPUs (AMD EPYC), summing to 4.5 min.", "r²SCAN+U single point, 22 runs (spin-polarised): from 18 s (20 atoms, 72 k-points, light settings) to 4.1 min (40 atoms, 48 k-points, light settings) on 16 vCPUs, summing to 23 min.", "r²SCAN+U search for the lowest filling of the orbitals (20 atoms, 18 k-points, spin-polarised, light settings): 1.9 min on 4 vCPUs (AMD EPYC).", "r²SCAN+U relaxation, 5 runs (spin-polarised): from 2.9 min (20 atoms, 72 k-points, 11 steps) to 17 min (40 atoms, 96 k-points, 11 steps) on 16 vCPUs (AMD EPYC), summing to 37 min.", "r²SCAN+U single point with band energies, 4 runs (20 atoms, spin-polarised): from 79 s (60 k-points, bands at 22 k-points) to 4.0 min (168 k-points, bands at 167 k-points) on 16 vCPUs (Intel Xeon), summing to 10 min.", "r²SCAN+U+SOC single point with band energies, 2 runs (20 atoms, 60 k-points): 6.9 min (bands at 22 k-points) and 45 min (with a search for the band edges over many further k-points) on 16 vCPUs (Intel Xeon).", "Together these used 33 vCPU-hours."]}}